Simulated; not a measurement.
{"formula": "BaAu6Ga", "space_group": "R-3m", "property": "relaxed structure and formation energy", "method": {"name": "r²SCAN", "program": "dft", "known_error": "On alloys and other crystals with few anions or none in our tests, it missed measured formation enthalpies by 0.05 eV per atom and volumes by 1.5% on average. Its competing phases and elements may have used any of our builds. Put on one zero, their energies agreed within 0.13 meV per atom in nine of ten, but about one magnetic run in fifty ended in another state."}, "notes": ["A learned potential took the relaxation's first steps, and DFT finished it. No distortion of lower symmetry was looked for, except any that an order of spins or orbitals brings, so the crystal may be unstable against one.", "The values with spin–orbit coupling rest on a further run, with no atom moved. All the others leave it out.", "The hull is built from a list of measured and predicted phases of these elements, in the same method. Most of those were relaxed by a learned potential and then loosely by DFT, which in a few left the potential's cell as it was.", "In our tests the cohesive energies of 22 transition metals missed by 0.4 eV per atom on average, and a compound carries its elements' errors in proportion.", "The states at the Fermi level are averaged over about 0.1 eV.", "The formation energy is relative to bcc Ba, fcc Au and α-Ga.", "Our list of phases has no other structure of this formula, so none was compared."], "values": {"formation_energy_eV_per_atom": -0.392, "energy_above_hull_meV_per_atom": 48, "cohesive_energy_eV_per_atom": 3.57, "band_gap_eV": 0.0, "states_at_fermi_level_per_eV_per_atom": 0.23, "unenhanced_sommerfeld_coefficient_mJ_per_K2_per_mol_of_atoms": 0.54, "density_g_per_cm3": 12.75, "volume_Å3_per_atom": 22.61, "magnetic_order": "none", "formation_energy_with_spin_orbit_eV_per_atom": -0.385, "band_gap_with_spin_orbit_eV": 0.0, "states_at_fermi_level_with_spin_orbit_per_eV_per_atom": 0.24, "dimensions_of_bonding": 3, "is_polar": false, "nearest_neighbours_Å": {"Au–Ga": 2.54, "Ba–Au": 3.41}, "neighbours": {"Ba": "18 Au (6 at 3.41 and 12 at 3.73 Å)", "Au": "1 Ga at 2.54 Å, 5 Au (2 at 2.75, 1 at 2.82 and 2 at 2.93 Å) and 3 Ba (1 at 3.41 and 2 at 3.73 Å)", "Ga": "6 Au at 2.54 Å"}, "lowest_mixture_of_other_formulas": [{"formula": "BaAu5Ga2", "space_group": "Pnma", "share_of_atoms": 0.5, "formation_energy_eV_per_atom": -0.511, "structure_is_by_analogy": true}, {"formula": "Ba2Au17", "space_group": "R-3m", "share_of_atoms": 0.339, "formation_energy_eV_per_atom": -0.313, "structure_is_from": "Alexandria"}, {"formula": "BaAu5", "space_group": "P6/mmm", "share_of_atoms": 0.161, "formation_energy_eV_per_atom": -0.486, "structure_is_from": "the Materials Project"}], "energy_above_that_mixture_meV_per_atom": 48}, "structure": {"cell": {"a": 6.914, "c": 13.107}, "sites": [["Ba", "3a", 0, 0, 0], ["Au", "18h", 0.1326, 0.8674, 0.2304], ["Ga", "3b", 0, 0, 0.5]], "relaxed_in": "r²SCAN", "before_relaxation": {"source": "a calculated one from the Alexandria database", "space_group": "R-3m", "cell": {"a": 7.008, "c": 13.229}, "sites": [["Ba", "3a", 0, 0, 0], ["Au", "18h", 0.1325, 0.8675, 0.2305], ["Ga", "3b", 0, 0, 0.5]]}}, "notes_on_the_results": {"notes": ["No lower state came from starting with parallel spins."]}, "run_times": {"relaxation_and_ground_state": ["The learned potential PET-MAD, first guess at the structure, which DFT may not use (8 atoms): 16 s on 4 vCPUs (AMD EPYC).", "r²SCAN single point, 5 runs (8 atoms): from 9 s (175 k-points, light settings) to 20 s (676 k-points) on 4 vCPUs (AMD EPYC), summing to 70 s.", "r²SCAN relaxation (8 atoms, 256 k-points, 5 steps): 10 s on 16 vCPUs (AMD EPYC).", "r²SCAN single point with band energies (8 atoms, 7×7×7 k-mesh, bands at 162 k-points): 15 s on 16 vCPUs (AMD EPYC).", "r²SCAN single point with density of states (8 atoms, 5×5×5 k-mesh, 10×10×10 k-mesh for the density of states): 24 s on 4 vCPUs (AMD EPYC).", "r²SCAN+SOC single point with density of states (8 atoms, 5×5×5 k-mesh, 10×10×10 k-mesh for the density of states): 26 s on 16 vCPUs (AMD EPYC).", "Together these used 21 vCPU-minutes."]}}